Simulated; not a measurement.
{"formula": "La3MgRh", "space_group": "C2/m", "property": "orbital make-up of the electronic states", "method": {"name": "r²SCAN, with Löwdin's projections of the states", "program": "our DFT code", "known_error": "In our tests on 61 crystals, our DFT code and VASP agreed within 0.05 eV on a centre and 1 point on a share nine times in ten, but another choice of orbitals often changes a share by 10 to 60% of itself, and typically moves a centre by 0.1 eV, or by 0.3 for an early metal's d and 0.7 for a metal's p."}, "notes": ["Our DFT code projects the states on free atoms' orbitals, made orthogonal by Löwdin's method, and our own script averages over energy, so counts and shares are approximate.", "A shell's centre is the mean energy of the middle 80% of its filled states, over all its element's atoms, and its marks are the means around their 10% and 90% points. Its count includes its share of the bonds, so a formally empty shell has one too.", "Energies are from the Fermi level, and states are counted down to −12 eV, or −17 for La 5d. A shell may have gaps between its marks, so its centre is a mean and needn't be a level. Weight in a distant band can pull a mark far out, and the centre too.", "Densities of states are of both spins, and are converged to about 5%, except beside narrow peaks and in dips. Those at the Fermi level are averaged over about 0.1 eV, so beside a steep edge they take in its tail.", "The rest of the states lies in shells that aren't named, such as most elements' outer s, or in no orbital, as between the atoms. Most metals' empty p shells aren't projected on, so their neighbours' counts and shares take in part of that weight.", "The d shell of La is wide enough to take in part of the neighbours' states, so its weight in the filled states and at the Fermi level can be too high.", "The f shell of La is empty in the free atom, so its count is mixed in from other states, and its weight in the filled states and at the Fermi level depends much on the projection."], "structure": {"cell": {"a": 10.655, "b": 7.122, "c": 9.422, "beta": 122.74}, "sites": [["La", "4i", 0.0833, 0, 0.7561], ["La", "4i", 0.3079, 0, 0.2058], ["La", "4i", 0.2974, 0, 0.5841], ["Mg", "4g", 0, 0.2938, 0], ["Rh", "4h", 0, 0.2831, 0.5]], "relaxed_in": "r²SCAN", "starting_structure": "a calculated one from the Alexandria database"}, "values": {"filled_shells": {"La 5d": {"electrons_per_atom": 2.4, "centre_eV": -1.52, "lower_mark_eV": -3.2, "upper_mark_eV": -0.3}, "La 4f": {"electrons_per_atom": 0.2, "centre_eV": -1.59, "lower_mark_eV": -3.1, "upper_mark_eV": -0.2}, "Rh 4d": {"electrons_per_atom": 8.3, "centre_eV": -2.7, "lower_mark_eV": -3.4, "upper_mark_eV": -1.8}}, "states_at_the_fermi_level_per_eV_per_atom": 0.86, "mean_states_per_eV_per_atom_in_ranges_from_the_fermi_level": {"−1.5 to 0 eV": 0.82, "−0.3 to 0 eV": 0.75, "0 to 0.3 eV": 0.98, "0 to 1.5 eV": 1.29}, "shares_at_the_fermi_level_percent": {"La 5d": 70, "La 4f": 7, "Rh 4d": 6, "the rest": 17}, "states_at_the_fermi_level_per_eV_per_atom_of_its_element": {"La 5d": 1.01, "La 4f": 0.1, "Rh 4d": 0.25}}, "ground_state": {"method": "r²SCAN", "program": "our DFT code", "energy_above_hull_meV_per_atom": 57, "magnetic_order": "none"}, "notes_on_the_results": {"notes": ["Within 1.5 eV of the Fermi level the density of states, per eV and atom and averaged over about 0.1 eV, is highest (1.86) at the upper end of that range. Within 1.5 eV of the Fermi level it is lowest (0.33) at the lower end of that range."]}, "run_times": {"this_property": ["Our DFT code, r²SCAN single point with density of states (10 atoms, 7×7×7 k-mesh, 12×12×12 k-mesh for the density of states): 80 s on 16 vCPUs (AMD EPYC)."]}}